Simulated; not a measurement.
{"formula": "CaLa3Bi2", "space_group": "P-4m2", "property": "magnetic ordering temperature, exchange couplings and magnons", "method": {"name": "r²SCAN linear response, with a classical Monte Carlo", "program": "The DFT code and UppASD 6.0.2"}, "notes": ["The spins are turned slightly, with all the electrons free to relax, and the energy is mapped on E = −Σ J e·e over pairs of unit vectors, so a positive J favours parallel spins.", "The Curie–Weiss temperature is much rougher than an ordering temperature, and can have the wrong sign where couplings compete.", "A coupling's neighbours are the number of such pairs that an atom of its first site has, on average.", "An element's sites are numbered as they come in the structure.", "The values leave out spin–orbit coupling."], "caution": "Some of these results are doubtful; see the notes after them.", "values": {"neel_temperature_K": 134, "mean_field_temperature_K": 186, "curie_weiss_temperature_K": 125, "model_keeps_the_order": true, "magnon_bandwidth_meV": 284, "fastest_magnon_speed_km_per_s": 43, "slowest_magnon_speed_km_per_s": 30, "mean_spins_with_what_they_induce_μB": {"La2": 0.47}, "chief_couplings": [{"pair": "La2–La2", "distance_Å": 4.26, "neighbours": 4, "spins": "parallel", "J_meV": 7.73}, {"pair": "La2–La2", "distance_Å": 4.72, "neighbours": 2, "spins": "parallel", "J_meV": 4.4}, {"pair": "La2–La2", "distance_Å": 4.72, "neighbours": 2, "spins": "parallel", "J_meV": 2.28}, {"pair": "La2–La2", "distance_Å": 6.68, "neighbours": 4, "spins": "parallel", "J_meV": -0.27}, {"pair": "La2–La2", "distance_Å": 7.33, "neighbours": 4, "spins": "opposed", "J_meV": -1.43}, {"pair": "La2–La2", "distance_Å": 7.92, "neighbours": 8, "spins": "parallel", "J_meV": -0.45}, {"pair": "La2–La2", "distance_Å": 9.18, "neighbours": 2, "spins": "opposed", "J_meV": -0.68}, {"pair": "La2–La2", "distance_Å": 9.44, "neighbours": 4, "spins": "parallel", "J_meV": 0.54}]}, "structure": {"cell": {"a": 4.722, "c": 9.175}, "sites": [["Ca", "1a", 0, 0, 0], ["La", "1b", 0.5, 0.5, 0], ["La", "2g", 0, 0.5, 0.3556], ["Bi", "2g", 0, 0.5, 0.7242]], "relaxed_in": "r²SCAN+rVV10", "starting_structure": "a calculated one from the Alexandria database"}, "ground_state": {"method": "r²SCAN+rVV10", "program": "dft", "energy_above_hull_meV_per_atom": 83, "magnetic_order": "antiferromagnetic"}, "notes_on_the_results": {"notes": ["No d or f shell in it has a moment of over 0.25 μB, so the model takes the atoms with the largest moments for its spins. Such moments needn't act as rigid spins, so its temperatures may be far off.", "In this calculation it is a metal.", "All of one atom's couplings add up to: La2 +48.1 meV. In such a sum each counts as positive where it favours this order. The model fades them out between 12 and 24 Å, and each sum is of the faded ones, though the chief couplings are given whole. In the model, parallel spins lie 7.9 meV per spin above this order, with the structure held.", "In the model this order is stable against every small turn, so no spiral, canting or other order lies lower.", "Moments this small change their size as they turn, which the model leaves out, so the temperatures may be wrong by a factor of two or more.", "The magnons are from linear spin-wave theory without anisotropy. The higher magnons would be broadened by the electrons' spin flips. The model holds these small moments at a fixed size, so its magnons may be far off.", "The response is on a k-mesh of 363 points, with a smearing of 0.1 eV.", "A metal's distant couplings converge slowly. In our test on 142 metals of up to 16 atoms, by the force theorem, a k-mesh 1.5 times as fine, with the couplings faded out by 36 Å, changed the mean-field temperature by a median 1%. It changed those stiffnesses and magnon speeds that we would give as values by a median 3%, and one in ten by over 14%, and it reversed the order's stability against small turns in 9 of the metals.", "The remaining notes are on the crystal's structure and ground state.", "Only some starts reach its moments, and DFT often gives such a metal moments that the real one lacks, so this one's may not be real."]}, "run_times": {"this_property": ["r²SCAN single point (12 atoms, 32 k-points, spin-polarised, light settings): 16 s on 4 vCPUs (Intel Xeon).", "r²SCAN single point with exchange couplings (12 atoms, 363 k-points, spin-polarised): 18 min on 60 vCPUs (Intel Xeon).", "UppASD, classical Heisenberg Monte Carlo temperature scan with the model's ground state and spin waves (4 spins and 1,152 couplings per cell, supercells of some thousands of spins): 5.5 min on 2 vCPUs (AMD EPYC).", "Together these used 18 vCPU-hours."]}}